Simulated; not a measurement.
{"formula": "BaTiO3", "space_group": "Pm-3m", "property": "the elastic constants, and the bulk, shear and Young's moduli", "method": {"name": "small strains, starting from the crystal as relaxed in vdW-DF3-opt2", "program": "VASP 6.6.1", "run_in": "vdW-DF3-opt2", "as_run": ["VASP strained the relaxed crystal, in vdW-DF3-opt2."], "in_general": "The cell is strained slightly along each independent direction, its atoms are relaxed, and the elastic constants are read from the stresses, in the ground state's own method and magnetic order. The moduli are Hill's means for a dense polycrystal at 0 K. They say how a perfect crystal gives at first, and nothing of when it yields or breaks. Our DFT code, VASP or ABINIT gives the forces and stresses, and our own scripts fit the constants to them. Outside our DFT code they also relax the atoms, and they correct VASP's stress for its cutoff."}, "notes": ["VASP strained the relaxed crystal, in vdW-DF3-opt2."], "values": {"bulk_modulus_in_GPa": 175, "shear_modulus_in_GPa": 115, "Young's_modulus_in_GPa": 284}, "structure": {"cell": {"a": 3.99}, "sites": [["Ba", "1a", 0, 0, 0], ["Ti", "1b", 0.5, 0.5, 0.5], ["O", "3c", 0, 0.5, 0.5]], "relaxed_in": "vdW-DF3-opt2", "starting_structure": "a calculated one from the Materials Project"}, "notes_on_the_results": {"notes": ["Elastic constants in GPa (atoms relaxed under strains of about 1%): C₁₁ = 310, C₁₂ = 108, C₄₄ = 126.", "A polycrystal, by Hill's mean: bulk modulus 175 GPa, shear modulus 115 GPa, Young's modulus 284 GPa, Poisson's ratio 0.23."]}, "run_times": {"this_calculation": ["The learned potential PET-OMat, finite-difference Hessian to precondition DFT's relaxation, 2 runs (5 atoms): 1 s each on 4 vCPUs (AMD EPYC).", "VASP, vdW-DF3-opt2 relaxation in a fixed cell for the elastic constants, 2 runs (5 atoms, 250 k-points, 1 step): 36 to 40 s each on 16 vCPUs.", "Together these used 20 vCPU-minutes."]}}